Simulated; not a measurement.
{"formula": "CdZnSe2", "space_group": "P-4m2", "property": "barrier to an ion's migration", "of": {"ion": "Zn", "charge": 2, "mechanism": "vacancy", "path": "the easiest that leads in all three directions"}, "method": {"name": "r²SCAN+rVV10 in a supercell, on paths from nudged elastic bands in the learned potential PET-MAD", "program": "The DFT code, with UPET 0.3.1 and ASE 3.30 for the paths", "known_error": "For doubly charged ions in crystals without moments we have compared only four barriers with measurements, which plain r²SCAN missed by 0.1 to 0.3 eV, three of them too low."}, "notes": ["The barrier is the least energy, above the lowest form of one isolated vacancy, at which the hops that were found join into one network in three directions. The energy to make the vacancy, its binding to other defects, and zero-point motion are left out.", "The supercell has 64 atoms and repeats every 11.9 Å, with the crystal's lattice held. The vacancy is made by removing Zn²⁺, against a uniform background charge, so no polaron goes with it.", "The potential's own figures and the size corrections come from structures that the learned potential PET-MAD relaxed and DFT didn't. The potential was trained on r²SCAN, and has no notion of charge.", "Each energy has its own size correction, for the strain between the defect and its periodic copies, which the potential finds in a cell of 256 atoms. By a sum over point charges, the charge's interaction with its copies makes the barrier too high by about 2.2 eV divided by the static permittivity, which wasn't calculated.", "The search follows a limited number of forms and hops, and can miss a lower path.", "Fixed settings of the search for hops, unless a run says otherwise: BFGS relaxes the defect's forms to 0.015 eV/Å or for 150 steps, whichever comes first. Each hop is first relaxed halfway along, in up to 5 of the roomiest ways past the atoms in between. Only hops that may bear on a barrier, and a few more, get a band, by one of those ways. Another way gets one only if its middle lies below that band's top, so a lower way can be missed. A band starts with 5 to 9 images between its ends, and has springs of 1 eV/Å² and the improved tangent. FIRE moves it to 0.3 eV/Å or for 25 steps, and then, with its top image climbing and looser limits for the others, to 0.04 eV/Å or for 80 steps. A band that passes a resting place is split there. A top image that hasn't settled is then moved on its own, by BFGS. A hop is given up if its ends relax to other places, if over 0.12 eV/Å is left on its top image, or if an atom jumps over 2.2 Å between images. In a larger cell BFGS relaxes each form and saddle to 0.01 eV/Å or for 110 steps, with a saddle kept from moving along its band. Any band still running 120 minutes into the search is stopped, and so is any relaxation at 180 minutes.", "Fixed settings of DFT's correction of a hop: it takes up to 10 quasi-Newton steps, which start from the potential's force constants and move no atom over 0.2 Å. They end once the next is predicted to change the energy by under 0.02 eV, or 0.06 after the last that is allowed, and that change is added. A saddle whose first forces reach 0.15 eV/Å (rms) is also tested by a step off it, if any step is left.", "The remaining notes are on the crystal's structure and ground state.", "The gap in r²SCAN+rVV10 is typically 20 to 30% too narrow, by our tests."], "caution": "Some of these results are doubtful; see the notes after them.", "structure": {"cell": {"a": 4.125, "c": 5.939}, "sites": [["Cd", "1a", 0, 0, 0], ["Zn", "1c", 0.5, 0.5, 0.5], ["Se", "2g", 0, 0.5, 0.2739]], "relaxed_in": "r²SCAN+rVV10", "starting_structure": "a calculated one from the Materials Project"}, "values": {"barrier_in_all_three_directions_by_its_own_sites_alone_eV": 1.75, "hops_calculated_in_DFT": [{"between": "two Zn sites", "length_Å": 5.94, "direction": "along c", "saddle_above_the_lowest_form_eV": 1.75}], "neighbours_of_the_moving_ion": {"at_the_limiting_saddle": "4 Se at 2.53 Å and 4 Cd at 3.08 Å", "nearest_other_atom_there": "Se at 4.60 Å", "nearest_Se_there_had_they_not_moved": "2.60 to 2.65 Å", "nearest_Se_when_it_is_on_its_lattice_site": "4 at 2.46 Å"}, "size_correction_in_the_barrier_eV": -0.31, "by_the_learned_potential_alone": {"barrier_in_all_three_directions_by_its_own_sites_alone_eV": 2.02, "energies_along_the_limiting_hop_without_size_correction_eV": [0.0, 0.31, 1.17, 1.99, 2.32, 2.33, 2.31, 1.89, 1.1, 0.3, 0.0], "limiting_hop_bows_by_Å": 0.0}}, "ground_state": {"method": "r²SCAN+rVV10", "program": "dft", "energy_above_hull_meV_per_atom": 14, "magnetic_order": "none"}, "notes_on_the_results": {"notes": ["Only hops between Zn's own sites were tried, and the limiting one is 5.94 Å long, while Cd has like sites 4.16 Å from them. A path by way of those is probably lower, so this needn't be Zn's real barrier. In three zinc-blende alloys, an ion's barrier by such long hops was 1.7 to 2.3 times that by short ones, at a composition where it had most of the sites.", "For the vacancy, DFT's energy is that of a structure which the potential relaxed and DFT didn't, since DFT's forces on it were already small. The path also needs 1 other kind of hop, with a lower saddle, which this calculation left to the potential. The search tries no hop longer than 6.3 Å, and the 1.75 eV hop is nearly that long, so it may have missed a lower path.", "On the potential's vacancy and saddle, r²SCAN+rVV10 found forces of 0.06 eV/Å (rms). Relaxing the saddle in r²SCAN+rVV10 moved atoms by up to 0.07 Å. That took 1 step for the saddle.", "Of 3 candidate hops, the potential has a finished band for each. With no correction for the cell's size, it has the limiting hop's top at 2.33 eV. The lowest hops that this calculation left to the potential are one of 4.12 Å along a, with its top at 1.34 eV; one of 5.83 Å along ⟨110⟩, at 1.56 eV.", "The easiest path, which crosses the crystal in the ab plane, takes 1.29 eV, by a calculation that rests partly on structures which only the potential relaxed. The search tries no hop longer than 6.3 Å, and the 1.29 eV hop is nearly that long, so it may have missed a lower path. The 1.29 eV is by Zn's own sites alone, and a path by way of Cd's is probably lower.", "In the supercell the potential has 1.34 eV for the saddle that limits its own easiest path, and on the same structures, with no atom moved, a second potential, PET-OMat, has 1.27 eV.", "The remaining notes are on the crystal's structure and ground state.", "Another structure of this formula, one built by analogy in space group I-42d, lies 10 meV per atom below the crystal."]}, "run_times": {"this_property": ["The learned potential PET-MAD, relaxations and nudged elastic bands for a vacancy's hops, then single points of the smaller cell in PET-OMat (63 atoms, at least 3 paths, minima and saddles relaxed again with 255 atoms): 3.6 min on 16 vCPUs (AMD EPYC).", "The learned potential PET-MAD, finite-difference Hessian to precondition DFT's steps, 2 runs (63 atoms): 42 to 47 s each on 4 vCPUs (AMD EPYC).", "r²SCAN+rVV10 single point, 3 runs (63 atoms, 1 k-point, charged cell): 46 to 54 s each on 4 vCPUs (AMD EPYC), summing to 2.5 min.", "Together these used 74 vCPU-minutes."]}}